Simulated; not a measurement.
{"formula": "Cu2HgGeTe2Se2", "space_group": "C2", "property": "point defect", "of": {"defect": "Te vacancy"}, "method": {"name": "HSE06 supercell at one k-point, with the atoms held where r²SCAN+rVV10 left them after a search in PBEsol, and corrected for its size", "program": "VASP 6.6.1, with our DFT code for the band gap and the permittivities, and pydefect 0.10.1 for the correction", "known_error": "Seven anion vacancies' levels were 0.5 eV from measured ones on average; those tests had no host whose gap r²SCAN closes."}, "notes": ["Charges from +2 to 0 were calculated, in a supercell of 48 atoms whose images lie 11.1 Å apart. There, at one mean-value k-point, away from Γ, VASP relaxed six defect structures with PBEsol, and then, with r²SCAN+rVV10, the best at each charge that the defect held. A relaxation stops, often at its first step in the second functional, once it is predicted to gain under 4 meV more in the first or 8 meV in the second, and that gain is counted. One that runs out of steps may have up to 50 meV left. The size correction (after Kumagai and Oba) uses a static permittivity of 16.2 to 19.0 by axis, from our DFT code's perturbation theory with r²SCAN. That functional gives this crystal next to no gap, so the permittivity is a rough one, from a coarse k-mesh that avoids the points of high symmetry.", "The remaining notes are on the crystal's structure and ground state.", "r²SCAN+rVV10 puts Cu's and Ag's filled d levels too high, so such a compound's gap is typically 0.6 to 1.1 eV too narrow, and can close."], "caution": "Some of these results are doubtful; see the notes after them.", "structure": {"cell": {"a": 12.838, "b": 5.965, "c": 5.95, "beta": 116.75}, "sites": [["Cu", "4c", 0.2498, 0, 0.2773], ["Hg", "2a", 0, 0.5035, 0], ["Ge", "2b", 0, 0.0315, 0.5], ["Te", "4c", 0.1416, 0.7773, 0.8699], ["Se", "4c", 0.134, 0.2424, 0.3976]], "relaxed_in": "r²SCAN+rVV10", "starting_structure": "a calculated one from the Open Quantum Materials Database"}, "values": {"host_band_gap_eV": 0.42, "stable_charges": null, "transition_levels": null}, "ground_state": {"method": "r²SCAN+rVV10", "program": "our DFT code", "energy_above_hull_meV_per_atom": 20, "magnetic_order": "none"}, "notes_on_the_results": {"notes": ["VASP then ran HSE06 on one of the defect's structures and on the perfect cell, with the atoms held. Those are the states that were stable in r²SCAN or might become so, and the hybrid hasn't tested any other charge. The valence-band top is the perfect cell's highest level, moved by r²SCAN's step from its k-point to the true top, and the gap of 0.4 eV is HSE06's by our DFT code. Spin–orbit coupling is left out, and may narrow that gap by up to a few tenths of an eV.", "The study in r²SCAN has these doubts. A separate search, for the crystal's doping limits, found this defect lower, with a formation energy at the valence-band top of 2.20 eV at a charge of −2. So which charges are stable isn't settled, nor is any level or energy that this undercuts. The hybrid ran only on its structures, so a level beside a charge of −2 isn't settled here either.", "The defect seems to be neutral at every Fermi level, with no level found in the gap. No positive state was found to be stable in the gap. No negative state was found to be stable in the gap.", "Counting from the valence-band top, the study from r²SCAN+rVV10's energies, in the same gap, has no level in the gap.", "At a charge of 0, its 2 nearest Cu (at first 2.56 Å away) move about 0.5 Å outwards, its nearest Ge (at first 2.62 Å away) moves about 0.6 Å inwards, and its nearest Hg (at first 2.80 Å away) moves about 0.4 Å outwards.", "No run was made at a negative charge, since the search stops where PBEsol shows no level of the defect's own for more electrons, so such a state isn't ruled out.", "In r²SCAN+rVV10 the crystal's bands meet or nearly do, so its step to the valence-band top is rough."]}, "run_times": {"this_property": ["Our DFT code, r²SCAN single point (8 atoms, 48 k-points): 11 s on 4 vCPUs (AMD EPYC).", "Our DFT code, r²SCAN single point (8 atoms, 432 k-points): 17 s on 16 vCPUs (AMD EPYC).", "Our DFT code, r²SCAN single point with band energies (8 atoms, 216 k-points, bands at 282 k-points): 35 s on 16 vCPUs (AMD EPYC).", "Our DFT code, r²SCAN single point with band energies, 3 runs (8 atoms): from 13 s (5×5×5 k-mesh, bands at 4 k-points) to 29 s (216 k-points, bands at 15 k-points) on 4 vCPUs (AMD EPYC), summing to 69 s.", "Our DFT code, HSE06 single point with band energies, 2 runs (8 atoms, 75 k-points): 2.3 min (bands at 2 k-points) and 2.4 min (bands at 5 k-points) on 16 vCPUs (AMD EPYC).", "Our DFT code, HSE06 single point (8 atoms, 75 k-points): 1.8 min on 16 vCPUs (AMD EPYC).", "Our DFT code, r²SCAN DFPT permittivity and Born charges with their ground state (8 atoms, 42 k-points): 3.1 min on 16 vCPUs (AMD EPYC).", "Our DFT code, r²SCAN DFPT Γ-point phonons with their ground state (8 atoms, 42 k-points): 14 min on 16 vCPUs (AMD EPYC).", "pydefect, finite-size charge corrections, 3 runs: 2 to 3 s each on 4 vCPUs (AMD EPYC), summing to 7 s.", "Its runs, timed or not, include those on the perfect crystal, and the semilocal search for the defect's structures."]}}